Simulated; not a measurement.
{"formula": "Rb2U2PuTe6", "space_group": "C2/m", "property": "electric field gradients and quadrupole couplings", "method": {"name": "r²SCAN+rVV10", "program": "dft", "known_error": "In our tests on 74 crystals, none a known magnet or with a U, 83 quadrupole couplings lay typically 10% from the measured ones, but small ones can be far off, and in four salts with nearly degenerate d orbitals Fe's Mössbauer splittings were mostly 1.6 to 3 times too large."}, "notes": ["The gradients are for atoms at rest. Vzz is the tensor's principal value of largest size. A coupling is the size of eQVzz/h, for the isotope's tabulated quadrupole moment Q (Stone, IAEA, INDC(NDS)-0833, 2021). A site's number counts its element's sites in the structure's order.", "Spin–orbit coupling is left out, which can move the gradients at and beside U, Pu and Te. In our tests it moved some heavy elements' by next to nothing, and Bi's in Bi₂Se₃ by over half.", "The gradients are those of the magnetic state, whose order, uneven filling of the orbitals or slight distortion can give a site a gradient or an asymmetry that the structure's symmetry forbids. Where it makes a site's atoms differ, the largest is given. An NQR line leaves out the hyperfine field of that order, which would split it.", "The remaining notes are on the crystal's structure and ground state.", "A partly filled 5f shell has several states in r²SCAN, and a calculation can end in one that is up to 0.1 eV per atom above the lowest, with another gap and another ranking of the magnetic orders.", "The ground state's moments on uranium and plutonium are the spins alone, without the orbital moments that spin–orbit coupling brings. The real moments on uranium and plutonium, and their order, may be quite different, or they may vanish.", "r²SCAN+rVV10 can choose the wrong magnetic order, or give one to a crystal that really has none."], "caution": "Some of these results are doubtful; see the notes after them.", "structure": {"cell": {"a": 7.878, "b": 13.459, "c": 8.931, "beta": 106.79}, "sites": [["Rb", "4g", 0, 0.1655, 0], ["U", "4h", 0, 0.3326, 0.5], ["Pu", "2c", 0, 0, 0.5], ["Te", "4i", 0.2731, 0, 0.2988], ["Te", "8j", 0.2353, 0.1677, 0.7036]], "relaxed_in": "r²SCAN+rVV10", "starting_structure": "a calculated one from the Alexandria database"}, "values": {"sites": {"Rb": {"Vzz_1e21_V_per_m2": -2.76, "asymmetry": 0.13, "Vzz_axis": "at 46° to its shortest bond (to Te)", "isotope": "87Rb", "quadrupole_coupling_size_MHz": 8.92, "highest_NQR_line_MHz": 4.47}, "U": {"Vzz_1e21_V_per_m2": null}, "Pu": {"Vzz_1e21_V_per_m2": null}, "Te1": {"Vzz_1e21_V_per_m2": -2.36, "asymmetry": 0.81}, "Te2": {"Vzz_1e21_V_per_m2": 2.05, "asymmetry": 0.66}}}, "ground_state": {"method": "r²SCAN+rVV10", "program": "dft", "energy_above_hull_meV_per_atom": 26, "magnetic_order": "antiferromagnetic"}, "notes_on_the_results": {"notes": ["In 10²¹ V/m², Vzz comes out as −0.78 (asymmetry 0.11) at U and +8.11 (asymmetry 0.99) at Pu. That isn't given as a value, since the f shell may be partly filled, and this calculation can't be relied on for which of its orbitals are filled.", "Where the asymmetry is near 1, Vzz's sign and axis say little.", "The remaining notes are on the crystal's structure and ground state.", "Relaxing the crystal in its magnetic order failed or led to another order, so its structure is not its own minimum.", "The ground state's band edges weren't searched for again with spin–orbit coupling, so its gap with that may be too wide.", "In r²SCAN+rVV10, a gap as narrow as this crystal's is often half the real one, or less."]}, "run_times": {"this_property": ["r²SCAN+rVV10 single point with electric field gradients (22 atoms, 50 k-points, spin-polarised): 23 min on 16 vCPUs (Intel Xeon)."]}}